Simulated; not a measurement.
{"formula": "ZnInAlSe4", "space_group": "I-4", "property": "band gap under pressure", "method": {"name": "r²SCAN+rVV10, from cells of slightly less and more volume with the shape and atoms relaxed, at 0 K", "program": "dft", "known_error": "In our tests of r²SCAN on nine mostly stiff crystals without moments, the gap's dE/d ln V was on average 1.0 eV from the measured one and its dE/dP 7 meV per GPa, though a soft crystal's error per GPa can be many times that."}, "notes": ["The remaining notes are on the crystal's structure and ground state.", "The gap in r²SCAN+rVV10 is typically 20 to 30% too narrow, by our tests."], "structure": {"cell": {"a": 5.711, "c": 10.931}, "sites": [["Zn", "2a", 0, 0, 0], ["In", "2b", 0, 0, 0.5], ["Al", "2c", 0, 0.5, 0.25], ["Se", "8g", 0.2337, 0.2449, 0.8614]], "relaxed_in": "r²SCAN+rVV10", "starting_structure": "a calculated one, made by putting other elements into a structure from the Materials Project or the Crystallography Open Database and relaxing it with the learned potential PET-OMat"}, "values": {"gap_slope_with_pressure_meV_per_GPa": 50.7, "gap_slope_with_log_volume_eV": -2.12, "least_direct_gap_slope_with_log_volume_eV": -2.12, "hydrostatic_bulk_modulus_GPa": 41.9}, "ground_state": {"method": "r²SCAN+rVV10", "program": "dft", "energy_above_hull_meV_per_atom": 0, "band_gap_eV": 1.97, "magnetic_order": "none"}, "notes_on_the_results": {"notes": ["With 2% less and more volume (steps of 0.02 in ln V), and the shape and atoms relaxed, the pressure changes by +0.88 and −0.80 GPa, which is a bulk modulus of 41.9 GPa. Each 1% of volume changes a by 0.37% and c by 0.26%.", "The r²SCAN+rVV10 gap changes by +42 meV when squeezed and by −43 meV when stretched, so dE/d ln V is −2.12 eV and dE/dP is 50.7 meV per GPa.", "The gap stays direct, so the least direct gap has nearly the same slope."]}, "run_times": {"this_property": ["r²SCAN+rVV10 relaxation in a fixed cell, 5 runs (7 atoms, 245 k-points): from 11 s (1 step) to 21 s (3 steps) on 16 vCPUs, summing to 76 s.", "r²SCAN+rVV10 single point with band energies, 3 runs (7 atoms, 4×4×4 k-mesh, bands at 44 k-points): 15 s each on 4 vCPUs (Intel Xeon), summing to 45 s.", "Together these used 23 vCPU-minutes."]}}